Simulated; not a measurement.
{"formula": "Sn", "space_group": "Pm-3m", "property": "plasma frequency and Fermi velocity", "method": {"name": "r²SCAN", "program": "The DFT code and BoltzTraP2 26.3.1", "known_error": "In our tests on 28 metals, its plasma frequencies missed the measured ones by 13% in the median and were mostly too high, most of all in the magnets Fe and FeSn, at 1.7 and 2.6 times the measured."}, "notes": ["BoltzTraP2 interpolated the bands from 240 irreducible k-points. The sums over the Fermi surface are at 300 K, without spin–orbit coupling. The plasma frequency is Drude's, unscreened. All electrons are taken to have one mean free path λ, which isn't calculated. Correlations that make electrons heavier are left out.", "The remaining notes are on the crystal's structure and ground state.", "r²SCAN puts grey tin, the reference for Sn, about 0.1 eV per atom too far below white tin, the metal (against the real difference in Mehl et al., arXiv:2010.07168). So a metal's formation energy can be about 0.1 eV too high for each Sn atom, as our fit to measured intermetallics also finds, with a wide scatter. That changes its energy above the hull only where elemental Sn is a competing phase."], "caution": "The crystal's structure or ground state is in some doubt; see the notes after the results.", "values": {"plasma_frequency_eV": 10.51, "rms_fermi_velocity_1e5_m_per_s": 14.9, "resistivity_times_mean_free_path_1e-16_ohm_m2": 6.95}, "structure": {"cell": {"a": 3.056}, "sites": [["Sn", "1a", 0, 0, 0]], "relaxed_in": "r²SCAN", "starting_structure": "a calculated one from the Alexandria database"}, "ground_state": {"method": "r²SCAN", "program": "dft", "energy_above_hull_meV_per_atom": 142, "magnetic_order": "none"}, "notes_on_the_results": {"notes": ["On their own k-mesh, these sums have 0.55 states per eV and atom at the Fermi level.", "The remaining notes are on the crystal's structure and ground state.", "The crystal's relaxation began in space group Pa-3 with 8 atoms in the primitive cell, and ended within 0.03 Å of the higher symmetry of space group Pm-3m.", "Another structure of this formula, a measured one (COD 9008568) in space group Fd-3m, lies 142 meV per atom below the crystal."]}, "run_times": {"this_property": ["r²SCAN single point with band energies, 3 runs (1 atom, 1,458 k-points): from 3 s (bands at 110 k-points) to 6 s (bands at 240 k-points) on 4 vCPUs (Intel Xeon), summing to 13 s.", "BoltzTraP2, band interpolation and Boltzmann transport, 2 runs (1 atom): 6 s (2 bands, 110 irreducible k-points) and 9 s (4 bands, 240 irreducible k-points) on 4 vCPUs (Intel Xeon).", "Together these used 1.9 vCPU-minutes."]}}